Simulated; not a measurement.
{"capacitor": "A film of polar (Pca2₁) ZrO₂ (111), 6 cation planes thick, at the polar bulk's lattice, between Ru(0001) electrodes", "model": "It's a periodic stack at 0 K, which starts as one domain with abrupt, coherent interfaces, though the search may move their outermost anions. One slab of the electrode joins the film's top to the next image's bottom, which shorts the capacitor. The cell's area is 45.7 Å², each plane has 4 of the film's cations, and the electrodes are strained onto it. Unless a change is named, the film starts stoichiometric, with each face ending in a whole plane of O, one for each outermost cation. Its polar axis is at about 55° to its normal. Polarisation is counted from the cubic fluorite's, with every O kept between its two planes of cations.", "method": "Plane-wave PAW DFT in VASP 6.6.1 at 520 eV, with 4 irreducible k-points, Gaussian smearing of 0.15 eV and no spin. For each face the learned potential PET-MAD proposed structures, from a basin-hopping search of the registry and the outermost atoms' places, at one orientation of the electrode. Where it found several low ones, they were ranked by three DFT steps each, in a film of 4 cation planes whose middle was held as in the bulk. The whole stack's atoms and its third cell vector were then relaxed in r²SCAN+rVV10, with PET-MAD proposing the steps. Every other method is a single point on that structure. A barrier is the distance from the Fermi level to the film's band edge, extrapolated to its outermost cations along the straight line of the electrostatic potential at its middle's atoms, whose slope is the field. In a polar (001) fluorite that line is fitted with a tail from each face, which falls to 31% a plane, so its field is the one that the middle would have without the faces' distortions. r²SCAN+rVV10's edges are those of a crystal that repeats the film's middle, on a Γ-centred mesh and without spin–orbit coupling. Each other method's edges are those, moved by its difference from r²SCAN+rVV10 in the bulk. r²SCAN+rVV10, PBEsol, LDA and RPBE, whose gaps are too small, are each self-consistent in the whole stack, as is TASK, whose gap is wider. The values with HSE06's edges keep r²SCAN+rVV10's potential and Fermi level in the stack. The polarisation is the Berry phase of the crystal that repeats the middle, and the displacement field adds the electrons' response to the film's field, by PBEsol's optical permittivity. A layer's offset is null where it lacks a fifth or more of the bulk's anions. A contact is a pair within 1.2 times the sum of its covalent radii, and isn't a bond where anions lie between two metals.", "known_errors": "These ideal interfaces miss our marks against measured ones, which are rough, oxidised and full of defects. Our 52 barriers with HSE06's edges are a mean of 0.6 eV (28%) off, counting three that we couldn't calculate as wholly wrong, and their changes between electrodes 0.47 eV (94%), with 71% of signs right. In GaN the Fermi level always came out too near the valence band, by up to 1.2 eV. In our own tests, HSE06 in the whole stack differed from its edges alone by a mean of 0.15 eV, and by up to 0.7 (25%). An electrode twice as thick moved two stacks' barriers by up to 0.07 eV (3%), and Quantum ESPRESSO matched VASP's PBEsol barriers to a mean of 0.01 eV (under 1%). The barriers' changes on switching also miss our mark. Eight are a mean of 0.7 eV (130%) from measured ones, which is worse than guessing no change. SrRuO₃'s screening length on BaTiO₃ is 2.1 and 3.4 times two measured ones. An electrode twice as thick moved two stacks' changes by 0.05 eV (14 and 10%). Faces of nearly the same energy can have very different barriers, and the search can miss a lower one. Between HfO₂, Hf₀.₅Zr₀.₅O₂ and ZrO₂ on one electrode, beyond the usual shift between those films, 30% of the barriers differed by over 0.25 eV (14% of their mean), and the worst by 2.5 eV, which can reverse the change on switching. So such a difference may come from the face that was found, and not from the film or electrode.", "numerical_checks": "The relaxation took 6 DFT points, and left a largest force of 0.020 eV/Å. A single point with spin ended with no moment over 0.05 µB. A finer k-mesh moves PBEsol's barriers by up to 0.004 eV (0.1% of its gap), and the voltage across the film from 0.194 to 0.190 V (by 2%).", "the_film's_bulk": {"lattice": "stress-free", "atoms_in_its_cell": 12, "that_cell's_r²SCAN+rVV10_edges_A": [5.269, 5.059, 5.081], "angles_deg": [90.0, 90.0, 90.0], "gaps_eV": {"r²SCAN+rVV10": 4.39, "PBEsol": 3.83, "LDA": 3.79, "RPBE": 3.93, "TASK": 5.1, "HSE06": 5.53}, "the_polar_phase's_r²SCAN+rVV10_polarisation_across_the_film_uC_per_cm2": 31.7, "its_PBEsol_optical_permittivity": 5.53}, "the_electrodes": {"crystal": "hcp Ru", "face": "Ru(0001)", "r²SCAN+rVV10_bulk_a_b_c_A": [2.699, 2.699, 4.255], "principal_strains_to_fit_the_film_percent": [3.1, 0.4], "atomic_planes": 6, "atoms_in_its_first_plane": {"Ru": 7}}, "on_switching": {"about": "The downward state is the upward one inverted. Each polarity has its own lowest interfaces, so these include any change in their bonding or registry, which a real electrode may not follow. The effective screening length is ε₀ times the barrier's change over the displacement field's, and is negative where that bonding outweighs the imperfect screening.", "either_electrode": {"electron_barrier_with_the_polarisation_pointing_away_less_towards_it_eV": {"r²SCAN+rVV10": -0.23, "PBEsol": -0.19, "LDA": -0.2, "RPBE": -0.2, "TASK": -0.24, "the_methods_agree_in_sign": "yes", "PBEsol_on_a_finer_k-mesh": -0.19}, "r²SCAN+rVV10_effective_screening_length_A": -0.028}}, "polarised_upwards": {"outcome": "It stays polar, with 112% of the bulk's polarisation across its middle.", "between_the_outermost_cation_planes_A": 14.81, "barriers_at_the_bottom_and_top_eV": {"HSE06's edges on r²SCAN+rVV10's line-up": {"for_electrons": [2.04, 2.27], "for_holes": [3.47, 3.25]}, "r²SCAN+rVV10": {"for_electrons": [1.63, 1.86], "for_holes": [2.75, 2.52]}, "PBEsol": {"for_electrons": [1.38, 1.58], "for_holes": [2.43, 2.23]}, "LDA": {"for_electrons": [1.34, 1.53], "for_holes": [2.44, 2.24]}, "RPBE": {"for_electrons": [1.44, 1.64], "for_holes": [2.47, 2.27]}, "TASK": {"for_electrons": [1.96, 2.21], "for_holes": [3.12, 2.88]}, "PBEsol_on_a_finer_k-mesh": {"for_electrons": [1.38, 1.57], "for_holes": [2.43, 2.24]}}, "upward_field_in_the_film_MV_per_cm": {"r²SCAN+rVV10": 1.5, "PBEsol": 1.3, "LDA": 1.3, "RPBE": 1.3, "TASK": 1.6}, "r²SCAN+rVV10_in_the_middle": {"upward_polarisation_of_its_structure_at_no_field_uC_per_cm2": 35.5, "upward_displacement_field_uC_per_cm2": 36.3, "strain_across_the_film_percent": 0.0}, "r²SCAN+rVV10_cation_planes_from_the_bottom": {"height_A": [0.0, 2.98, 5.94, 8.9, 11.86, 14.81], "cations'_offset_above_their_layer's_anions_A": [0.17, 0.19, 0.18, 0.19, 0.18, 0.23], "that_offset_in_the_bulk_A": [0.17, 0.17, 0.17, 0.17, 0.17, 0.17], "states_at_the_Fermi_level_per_eV_and_cation": [0.088, 0.0047, 0.00025, 0.00032, 0.0055, 0.11], "nearest_phase_of_each_layer": ["polar upwards", "polar upwards", "polar upwards", "polar upwards", "polar upwards", "polar upwards, but distorted"], "cations'_mean_Bader_charge_e": [2.58, 2.68, 2.68, 2.68, 2.68, 2.52]}, "r²SCAN+rVV10_interfaces": {"bottom": {"outermost_cations_to_the_electrode's_first_plane_A": 2.89, "that_plane's_buckling_A": 0.16, "outermost_non-metals'_heights_beyond_those_cations_A": {"O": [0.73, 0.82, 0.85, 0.98]}, "contacts_from_the_film_to_the_electrode": [{"pair": "O–Ru", "per_nm2": 10.9, "shortest_and_mean_A": [1.98, 2.17]}, {"pair": "Zr–Ru", "per_nm2": 32.8, "shortest_and_mean_A": [2.96, 3.44]}], "Bader_charge_of_the_electrode's_nearer_half_e_per_nm2": 1.4, "outermost_non-metals'_mean_Bader_charges_e": {"O": -1.25}, "search": "Of 192 structures relaxed on PET-MAD, no other was distinct and low enough to try in DFT."}, "top": {"outermost_cations_to_the_electrode's_first_plane_A": 2.79, "that_plane's_buckling_A": 0.15, "outermost_non-metals'_heights_beyond_those_cations_A": {"O": [-0.32, 0.67, 0.73, 0.79]}, "contacts_from_the_film_to_the_electrode": [{"pair": "O–Ru", "per_nm2": 6.6, "shortest_and_mean_A": [2.03, 2.08]}, {"pair": "Zr–Ru", "per_nm2": 30.6, "shortest_and_mean_A": [2.97, 3.35]}], "Bader_charge_of_the_electrode's_nearer_half_e_per_nm2": -0.74, "outermost_non-metals'_mean_Bader_charges_e": {"O": -1.28}, "search": "PET-MAD relaxed 192 structures, and DFT tried 4. In J/m² over the chosen one they had 0.01, 0.00, 0.11, 0.26 in r²SCAN+rVV10, roughly, and -0.00, 0.00, 0.07, 0.27 on PET-MAD."}}, "r²SCAN+rVV10_structure": {"formula": "O48Zr24Ru42", "cell_A": [[-3.504, 6.256, 0.0], [-7.305, 0.0, 0.0], [1.717, 1.415, 30.881]], "only_these_atoms_are_printed": "those from 0.7 Å inside the outermost cations' planes to 3.7 Å outside", "atoms_x_y_z_A": "Ru -5.82 2.96 -2.96; Ru -7.87 4.71 -2.95; Ru -3.80 1.15 -2.92; Ru -6.33 0.37 -2.91; Ru -1.17 2.00 -2.88; Ru -3.27 3.84 -2.83; Ru -5.34 5.60 -2.80; O -7.86 4.49 -0.98; O -1.06 1.62 -0.85; O -5.64 1.05 -0.82; O -3.30 4.20 -0.73; O -5.49 5.36 -0.43; Zr -3.53 6.21 -0.10; Zr -5.21 3.19 -0.07; Zr -7.37 6.23 -0.01; Zr -8.98 3.23 0.18; O -3.54 2.00 0.51; O -5.02 5.54 14.25; O -8.65 3.55 14.48; Zr -6.75 4.29 14.70; Zr -3.23 4.30 14.79; Zr -1.05 1.31 14.85; Zr -4.89 1.37 14.89; O -6.56 0.12 15.47; O -2.95 1.70 15.53; O -5.02 3.41 15.60; Ru -5.90 0.43 17.52; Ru -3.08 1.41 17.57; Ru -7.29 4.97 17.59; Ru -5.21 3.26 17.61; Ru -7.84 2.35 17.61; Ru -4.62 5.88 17.64; Ru -2.52 4.10 17.66"}}, "run_times": ["r²SCAN+rVV10 relaxation of the film's bulk crystal in VASP (12 atoms): 715 s on 32 vCPUs (AMD EPYC).", "r²SCAN+rVV10, PBEsol, LDA, RPBE, TASK band edges of the film's bulk crystal in VASP (12 atoms): 106 s on 32 vCPUs (AMD EPYC).", "HSE06 band edges of the film's bulk crystal in VASP (12 atoms): 2,530 s on 32 vCPUs (AMD EPYC).", "r²SCAN+rVV10 Berry phases and PBEsol optical permittivity of the film's bulk crystal in VASP (12 atoms): 964 s on 32 vCPUs (AMD EPYC).", "r²SCAN+rVV10 relaxation of an electrode's bulk crystal in VASP (2 atoms): 217 s on 16 vCPUs (AMD EPYC).", "search for an interface's structure with the learned potential PET-MAD, 2 runs (78 atoms): 400 to 442 s each on 32 vCPUs (AMD EPYC).", "first relaxation of a capacitor with the learned potential PET-MAD, 5 runs (90 to 114 atoms): 13 to 20 s each on 8 vCPUs (AMD EPYC, Intel Xeon).", "r²SCAN+rVV10 relaxation of a capacitor in VASP, with steps from PET-MAD, 5 runs (90 to 114 atoms): 1,724 to 3,109 s each on 32 vCPUs (AMD EPYC).", "r²SCAN+rVV10 single point of a capacitor in VASP, with Bader charges by critic2 (114 atoms): 679 s on 32 vCPUs (AMD EPYC).", "PBEsol, LDA, RPBE single points of a capacitor in VASP (114 atoms): 1,164 s on 32 vCPUs (AMD EPYC).", "PBEsol single point of a capacitor in VASP (114 atoms): 878 s on 32 vCPUs (AMD EPYC).", "r²SCAN+rVV10 single point of a capacitor with spin in VASP (114 atoms): 1,905 s on 32 vCPUs (AMD EPYC).", "TASK single point of a capacitor in VASP (114 atoms): 1,017 s on 32 vCPUs (AMD EPYC).", "r²SCAN+rVV10 band edges and Berry phase of a crystal that repeats the film's middle in VASP (12 atoms): 120 s on 32 vCPUs (AMD EPYC)."]}